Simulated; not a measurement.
{"formula": "Sr3Al3Ge2SbO14", "space_group": "P321", "property": "Raman spectrum", "method": {"name": "harmonic modes at Γ, from force constants, Born charges and Raman tensors by perturbation theory in r²SCAN, with Placzek's formula for a powder's areas at 532 nm and 300 K, off resonance", "program": "The DFT code, with our own scripts for the modes, their symmetries and their areas", "known_error": "In our tests on 40 insulators, half of 110 measured Raman lines were met within 1.4%, and nine in ten within 7%; the line of largest area was the one that is measured strongest in 8 of 10 crystals (whose spectra we took from memory), and no efficiency was set against a measured one."}, "notes": ["Strongest means of largest area. Widths aren't calculated, and a narrow line may stand taller.", "Only a few kinds of bond are examined in naming a mode's motion, so it may also stretch others.", "The values leave out spin–orbit coupling.", "The remaining notes are on the crystal's structure and ground state.", "The gap in r²SCAN is typically 20 to 30% too narrow, by our tests."], "caution": "Some of these results are doubtful; see the notes after them.", "structure": {"cell": {"a": 8.311, "c": 5.051}, "sites": [["Sr", "3e", 0.4259, 0, 0], ["Al", "3f", 0.7512, 0, 0.5], ["Ge", "2d", "1/3", "2/3", 0.4771], ["Sb", "1a", 0, 0, 0], ["O", "2d", "1/3", "2/3", 0.8167], ["O", "6g", 0.0968, 0.2195, 0.7633], ["O", "6g", 0.1586, 0.6998, 0.334]], "relaxed_in": "r²SCAN", "starting_structure": "a calculated one from the Materials Cloud three-dimensional crystals database, as copied in the data set Massive Atomic Diversity"}, "values": {"lines_allowed_by_symmetry": 32, "strongest_line_cm-1": 550, "strongest_line_percent_of_area": 18, "strongest_line_efficiency_1e-9_per_cm_per_sr": 38, "total_efficiency_1e-9_per_cm_per_sr": 210, "lines": [{"frequency_cm-1": 109, "symmetry": "E", "area_percent_of_strongest": 6, "kinetic_energy_and_motion": "Sr 74%"}, {"frequency_cm-1": 123, "symmetry": "E", "area_percent_of_strongest": 3, "kinetic_energy_and_motion": "Sr 92%"}, {"frequency_cm-1": 130, "symmetry": "A1", "area_percent_of_strongest": 6, "kinetic_energy_and_motion": "Sr 90%"}, {"frequency_cm-1": 132, "symmetry": "E", "area_percent_of_strongest": 14, "kinetic_energy_and_motion": "O 34%, Ge 22%, Al 19%"}, {"frequency_cm-1": 135, "symmetry": "E", "area_percent_of_strongest": 5, "kinetic_energy_and_motion": "Ge 34%, Sr 31%, O 28%"}, {"frequency_cm-1": 169, "symmetry": "E", "area_percent_of_strongest": 8, "kinetic_energy_and_motion": "O 46%, Sb 23%, Sr 20%"}, {"frequency_cm-1": 170, "symmetry": "A1", "area_percent_of_strongest": 10, "kinetic_energy_and_motion": "Ge 63%, O 30%"}, {"frequency_cm-1": 191, "symmetry": "E", "area_percent_of_strongest": 7, "kinetic_energy_and_motion": "O 51%, Sr 21%, Ge 18%"}, {"frequency_cm-1": 213, "symmetry": "E", "area_percent_of_strongest": 13, "kinetic_energy_and_motion": "O 75%"}, {"frequency_cm-1": 231, "symmetry": "A1", "area_percent_of_strongest": 1, "kinetic_energy_and_motion": "O 86%"}, {"frequency_cm-1": 271, "symmetry": "A1", "area_percent_of_strongest": 7, "kinetic_energy_and_motion": "O 86%"}, {"frequency_cm-1": 277, "symmetry": "E", "area_percent_of_strongest": 28, "kinetic_energy_and_motion": "O 91%"}, {"frequency_cm-1": 302, "symmetry": "E", "area_percent_of_strongest": 3, "kinetic_energy_and_motion": "O 72%"}, {"frequency_cm-1": 314, "symmetry": "E", "area_percent_of_strongest": 1, "kinetic_energy_and_motion": "O 76%, Al 16%"}, {"frequency_cm-1": 345, "symmetry": "E", "area_percent_of_strongest": 2, "kinetic_energy_and_motion": "O 62%, Al 30%"}, {"frequency_cm-1": 349, "symmetry": "E", "area_percent_of_strongest": 6, "kinetic_energy_and_motion": "O 74%"}, {"frequency_cm-1": 358, "symmetry": "E", "area_percent_of_strongest": 8, "kinetic_energy_and_motion": "O 55%, Al 20%, Ge 19%"}, {"frequency_cm-1": 392, "symmetry": "E", "area_percent_of_strongest": 11, "kinetic_energy_and_motion": "O 88%"}, {"frequency_cm-1": 425, "symmetry": "A1", "area_percent_of_strongest": 77, "kinetic_energy_and_motion": "O 63%, Al 30%"}, {"frequency_cm-1": 478, "symmetry": "E", "area_percent_of_strongest": 3, "kinetic_energy_and_motion": "O 89%"}, {"frequency_cm-1": 531, "symmetry": "E", "area_percent_of_strongest": 7, "kinetic_energy_and_motion": "O 70%, Al 21%"}, {"frequency_cm-1": 550, "symmetry": "A1", "area_percent_of_strongest": 100, "kinetic_energy_and_motion": "O 71%, Al 20%"}, {"frequency_cm-1": 555, "symmetry": "A1", "area_percent_of_strongest": 46, "kinetic_energy_and_motion": "O 94%"}, {"frequency_cm-1": 567, "symmetry": "E", "area_percent_of_strongest": 1, "kinetic_energy_and_motion": "O 60%, Al 32%"}, {"frequency_cm-1": 610, "symmetry": "E", "area_percent_of_strongest": 5, "kinetic_energy_and_motion": "O 63%, Al 23%"}, {"frequency_cm-1": 708, "symmetry": "E", "area_percent_of_strongest": 3, "kinetic_energy_and_motion": "O 79%, Al 20%; stretches Al–O"}, {"frequency_cm-1": 776, "symmetry": "E", "area_percent_of_strongest": 4, "kinetic_energy_and_motion": "O 78%, Al 17%; stretches Al–O and Ge–O"}, {"frequency_cm-1": 781, "symmetry": "A1", "area_percent_of_strongest": 96, "kinetic_energy_and_motion": "O 93%"}, {"frequency_cm-1": 795, "symmetry": "E", "area_percent_of_strongest": 3, "kinetic_energy_and_motion": "O 76%, Al 21%; stretches Al–O"}, {"frequency_cm-1": 798, "symmetry": "A1", "area_percent_of_strongest": 28, "kinetic_energy_and_motion": "O 85%; stretches Ge–O"}, {"frequency_cm-1": 827, "symmetry": "E", "area_percent_of_strongest": 4, "kinetic_energy_and_motion": "O 89%; stretches Ge–O and Al–O"}, {"frequency_cm-1": 879, "symmetry": "A1", "area_percent_of_strongest": 24, "kinetic_energy_and_motion": "O 88%; stretches Al–O and Ge–O"}], "optical_modes_by_where_symmetry_allows_them": {"Raman": "10A1", "infrared": "12A2", "Raman and infrared": "22E"}, "mean_electronic_permittivity": 3.06}, "ground_state": {"method": "r²SCAN", "program": "dft", "energy_above_hull_meV_per_atom": 0, "magnetic_order": "none"}, "notes_on_the_results": {"notes": ["The line at 781 cm⁻¹ is 96% as strong as the strongest, so a small error could make them change places.", "In the vibration at 550 cm⁻¹, with the largest move of an atom taken as 0.1 Å, the first-order changes of length include −0.02 to +0.07 Å for Ge–O (1.72 to 1.76 Å long, and changing most at 1.76), +0.01 to +0.07 Å for Al–O (1.76 to 1.79 Å long, and changing most at 1.79) and −0.07 to −0.01 Å for Sr–O (2.53 to 2.91 Å long, and changing most at 2.60).", "For the three strongest lines, the sites with at least 15% of the kinetic energy are: O3 (50%), O2 (20%) and Al (20%) in the A1 line at 550 cm⁻¹; O2 (70%) and O1 (18%) in the A1 line at 781 cm⁻¹; O3 (36%), Al (30%) and O2 (27%) in the A1 line at 425 cm⁻¹. An element's sites are numbered in the structure's order.", "Polar modes are given at their transverse frequencies, with only the Raman area that is scattered within about 15 cm⁻¹ of those. Their longitudinal and oblique waves scatter at other frequencies, up to 886 cm⁻¹, and are left out of the lines, the total and the shares.", "A separate calculation of its harmonic spectrum, by frozen waves, found no imaginary mode at its own wavevectors."]}, "run_times": {"this_property": ["r²SCAN DFPT Γ-point phonons, permittivity and Born charges with their ground state (23 atoms, 36 k-points, further k-points of its own for the field's response): 71 s on 16 vCPUs (AMD EPYC).", "r²SCAN DFPT Raman tensors and χ⁽²⁾ with their ground state (23 atoms, 12 k-points, 45-point k-mesh for the density and further k-points of its own for the field's response): 82 s on 16 vCPUs (AMD EPYC).", "Together these used 41 vCPU-minutes."]}}